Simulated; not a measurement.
{"formula": "ZnMn(SeO4)2", "space_group": "I-4m2", "property": "magnetic ground state among collinear orders", "method": {"name": "r²SCAN+U (U = 1.7 eV on Mn)", "program": "dft", "known_error": "On oxides and halides with a U in our tests, it told rightly whether a magnet has a net moment or is an antiferromagnet in 158 of 184, missed measured ordered moments by 0.3 μB on average, and gave an order to 10 of 11 that really have none. Its competing phases and elements may have used any of our builds. Put on one zero, their energies agreed within 0.13 meV per atom in nine of ten, but about one magnetic run in fifty ended in another state."}, "notes": ["The moments are spins alone, and a site's is that within a sphere whose radius is about 0.4 of its atom's shortest bond.", "In our tests on oxides of divalent Mn or Ni, the gap in r²SCAN with a U was mostly too narrow, by up to 1.8 eV."], "caution": "Some of these results are doubtful; see the notes after them.", "values": {"magnetic_order": "antiferromagnetic", "kind_of_order_is_decided_in_this_method": true, "net_moment_μB_per_formula_unit": 0.0, "site_moments_μB": {"Mn": [4.33, -4.33]}, "list_of_orders": [{"order": "the ground state's order (spins opposed in half of the Mn–Mn pairs at 5.71 Å, none at 6.07 Å and all at 6.84 Å)", "energy_meV_per_magnetic_atom": -7.2}, {"order": "spins opposed in half of the Mn–Mn pairs at 5.71 Å, all at 6.07 Å and all at 6.84 Å", "energy_meV_per_magnetic_atom": -7.2}, {"order": "spins opposed in half of the Mn–Mn pairs at 5.71 Å, all at 6.07 Å and half at 6.84 Å", "energy_meV_per_magnetic_atom": -4.1}, {"order": "spins opposed in all of the Mn–Mn pairs at 5.71 Å, none at 6.07 Å and none at 6.84 Å", "energy_meV_per_magnetic_atom": -2.1}, {"order": "parallel spins", "energy_meV_per_magnetic_atom": 0}]}, "structure": {"cell": {"a": 6.844, "c": 6.066}, "sites": [["Zn", "2a", 0, 0, 0], ["Mn", "2c", 0, 0.5, 0.25], ["Se", "2b", 0, 0, 0.5], ["Se", "2d", 0, 0.5, 0.75], ["O", "8i", 0.1837, 0, 0.6757], ["O", "8i", 0.314, 0, 0.077]], "relaxed_in": "r²SCAN+U (U = 1.7 eV on Mn)", "starting_structure": "a calculated one from the Alexandria database"}, "ground_state": {"method": "r²SCAN+U", "program": "dft", "energy_above_hull_meV_per_atom": 118}, "notes_on_the_results": {"notes": ["By their coarse meshes of k-points, the list's energies can be several meV off.", "In a separate calculation of its elastic constants at 0 K, a strain lowered the structure's energy, so it came out mechanically unstable. These values are for it undistorted.", "Spins are opposed in half of the Mn–Mn pairs at 5.71 Å and in none at 6.07 Å. The spins form alternating (110) layers, 4.8 Å apart.", "This is the lowest state found from five collinear starts. The list's distances and energies, per Mn, are from rougher runs with fewer k-points, on the structure relaxed from parallel spins. With the full k-points, and relaxed only where that promised a gain, this state lies 7.2 meV per Mn below parallel spins. Relaxing this order promised next to no gain, so its structure is the one to which the parallel start relaxed."]}}